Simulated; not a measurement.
{"formula": "Na3CeSb2S6", "space_group": "C2/m", "property": "band gap", "method": {"name": "HSE06, without phonons or spin–orbit coupling", "program": "dft", "known_error": "We have no test on such magnets, and in our tests on 44 magnetic insulators of 3d metals HSE06 missed the measured gap by 0.7 eV on average."}, "notes": ["The least direct gap is taken within one spin.", "HSE06's band edges were sought on its k-mesh, at points where the ground state's bands lie at or near their edges, and where its own levels pointed to a narrower gap. So a place that symmetry doesn't fix is usually taken from those bands, and is only rough.", "Spin–orbit coupling, which is left out, splits a partly filled f shell, and may change this gap markedly.", "Coordinates of k are in the reciprocal axes of the conventional cell.", "The remaining notes are on the crystal's structure and ground state.", "r²SCAN leaves the 4f electron of trivalent Ce at the Fermi level, which can make an insulator a metal. A partly filled 4f shell has several states in r²SCAN, and a calculation can end in one that is up to 0.1 eV per atom above the lowest.", "r²SCAN can choose the wrong magnetic order, or give one to a crystal that really has none."], "caution": "The crystal's structure or ground state is in some doubt; see the notes after the results.", "structure": {"cell": {"a": 7, "b": 12.13, "c": 7.047, "beta": 109.31}, "sites": [["Na", "2a", 0, 0, 0], ["Na", "4g", 0, 0.3311, 0], ["Ce", "2d", 0, 0.5, 0.5], ["Sb", "4h", 0, 0.1668, 0.5], ["S", "4i", 0.2361, 0, 0.7344], ["S", "8j", 0.2482, 0.3289, 0.7323]], "relaxed_in": "r²SCAN", "starting_structure": "a calculated one from the Alexandria database"}, "values": {"band_gap_eV": 2.42, "gap_type": "between opposite spins", "valence_top_at": "zone-boundary point k = (0, 1, 0)", "conduction_bottom_at": "near k = (0, 0, 0.33)", "least_direct_gap_eV": 2.56, "least_direct_gap_at": "zone-boundary point k = (0, 0, 0.5)", "band_gap_with_spin_orbit_eV": null}, "ground_state": {"method": "r²SCAN", "program": "dft", "energy_above_hull_meV_per_atom": 39, "band_gap_eV": 0.93, "band_gap_with_spin_orbit_eV": 0.84, "magnetic_order": "ferromagnetic", "kind_of_order_is_decided_in_this_method": false}, "notes_on_the_results": {"notes": ["The valence top is in the majority spin, and the conduction bottom in the other.", "HSE06 with spin–orbit coupling isn't set up here for magnets. The change that the coupling makes in r²SCAN would leave a gap of 2.33 eV, but what it does to this partly filled shell there needn't hold in HSE06.", "The remaining notes are on the crystal's structure and ground state.", "The magnetic order is undecided, since the lowest states are too close to rank with confidence.", "The magnetic order is in doubt, since the runs that ranked the orders may have filled the orbitals differently."]}, "run_times": {"this_property": ["HSE06 single point with band energies (12 atoms, 3×3×3 k-mesh, bands at 5 k-points, spin-polarised): 7.7 min on 16 vCPUs (Intel Xeon)."]}}